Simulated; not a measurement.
{"formula": "Y2Au6Al", "space_group": "P-3m1", "property": "Bader charges", "method": {"name": "r²SCAN, with Bader's analysis of the density", "program": "our DFT code", "known_error": "In our tests on over 100 crystals, our DFT code's and VASP's mean charges of an element differed by 0.01 e in the median, and by about 0.3 e at most, in perchlorates, where our DFT code's match a calculation with all the electrons."}, "notes": ["A Bader charge is not an oxidation state: in a salt it's usually smaller, and in an alloy it also counts how the atoms share the space.", "Our own script averages the atoms' charges, and gives any maximum of the density on a bond between two like atoms of a non-metal or metalloid to those atoms.", "Electrons between the atoms, as in an electride, count as an atom's unless the density has a maximum there.", "The values leave out spin–orbit coupling."], "structure": {"cell": {"a": 6.073, "c": 5.638}, "sites": [["Y", "2d", "1/3", "2/3", 0.1588], ["Au", "6i", 0.178, 0.822, 0.6917], ["Al", "1a", 0, 0, 0]], "relaxed_in": "r²SCAN", "starting_structure": "a calculated one from the Alexandria database"}, "values": {"mean_charges_e": {"Y": 1.88, "Au": -0.95, "Al": 1.95}, "mean_basin_volumes_Å3": {"Y": 15.2, "Au": 23.9, "Al": 6.4}}, "ground_state": {"method": "r²SCAN", "program": "our DFT code", "energy_above_hull_meV_per_atom": 57, "magnetic_order": "none"}, "run_times": {"this_property": ["Our DFT code, r²SCAN single point with Bader charges (9 atoms, 576 k-points): 37 s on 4 vCPUs (AMD EPYC)."]}}